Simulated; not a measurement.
{"formula": "Y2PbAt2", "space_group": "R-3m", "property": "electric field gradients and quadrupole couplings", "method": {"name": "r²SCAN+rVV10", "program": "dft", "known_error": "In our tests on 74 crystals, 83 quadrupole couplings of various elements lay typically 10% from the measured ones, and within 25% four times in five, though small ones can be far off."}, "notes": ["The gradients are for atoms at rest. Vzz is the tensor's principal value of largest size.", "Spin–orbit coupling is left out, which can move the gradients at and beside Pb and At. In our tests it moved some heavy elements' by next to nothing, and Bi's in Bi₂Se₃ by over half.", "We haven't compared a gradient at Pb and At with measurement, so the known error doesn't cover it.", "The remaining notes are on the crystal's structure and ground state.", "Nearly all the compounds of At from which the hull is built are copies of like elements' compounds, so a missing competing phase is likelier than usual.", "Spin–orbit coupling, left out unless a result names it, is strong in At. In our r²SCAN tests it raised four astatides' formation energies by 0.2 eV per At atom, lowered KAtF₄'s by as much, and narrowed the astatides' gaps by up to 0.9 eV.", "Without spin–orbit coupling, the gap in r²SCAN+rVV10 of a compound of Pb, Bi or Po can be far wider than the real one, as it is in PbTe and Bi₂Te₃.", "With spin–orbit coupling a gap in r²SCAN+rVV10 is usually too narrow, so it needn't be nearer the real one than the gap without."], "structure": {"cell": {"a": 4.43, "c": 32.565}, "sites": [["Y", "6c", 0, 0, 0.3847], ["Pb", "3a", 0, 0, 0], ["At", "6c", 0, 0, 0.2195]], "relaxed_in": "r²SCAN+rVV10", "starting_structure": "a guess, made by putting other elements into another crystal's structure, with its cell estimated from like compounds, by learned potentials and a fit to DFT's volumes"}, "values": {"sites": {"Y": {"Vzz_1e21_V_per_m2": 0.35, "asymmetry": 0.0}, "Pb": {"Vzz_1e21_V_per_m2": 1.48, "asymmetry": 0.0}, "At": {"Vzz_1e21_V_per_m2": 0.56, "asymmetry": 0.0, "Vzz_axis": "along c"}}}, "ground_state": {"method": "r²SCAN+rVV10", "program": "dft", "energy_above_hull_meV_per_atom": 0, "magnetic_order": "none"}, "notes_on_the_results": {"notes": ["By Löwdin's projections, At's p orbital along the axis of Vzz holds 1.75 electrons, and the two across it 1.76 each on average. These counts move charge from anions to cations, so they compare only between sites with like neighbours, and to about 0.03 electron. In our tests an imbalance of under 0.2 electron followed the gradient poorly.", "The remaining notes are on the crystal's structure and ground state.", "Spin–orbit coupling takes the ground state's density of states at the Fermi level from 0.00 to 0.13 per eV per atom."]}, "run_times": {"this_property": ["r²SCAN+rVV10 single point with electric field gradients (5 atoms, 338 k-points): 23 s on 4 vCPUs (Intel Xeon).", "r²SCAN+rVV10 single point (5 atoms, 338 k-points): 32 s on 4 vCPUs (Intel Xeon).", "Together these used 3.7 vCPU-minutes."]}}